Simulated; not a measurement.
{"formula": "Na2MnCl4", "space_group": "Cmmm", "property": "effective masses", "method": {"name": "r²SCAN+U+rVV10 without spin–orbit coupling or phonons, as the bare bands' conductivity masses, averaged over each edge's carriers at 300 K", "program": "The DFT code and BoltzTraP2 26.3.1", "known_error": "We have no test on magnets, whose masses depend strongly on the functional and the U."}, "notes": ["A carrier's mass is the harmonic mean over directions.", "The distance to the next band is the least at one k-point, among the states within 0.1 eV of the edge.", "The moments are held in their order, which a real crystal may have lost at 300 K. Another order, even of nearly the same energy, can halve or double a heavy mass.", "Values are capped at 50 mₑ. A heavier mass is only rough, and the interpolation's noise can make it far too light.", "These masses can depend strongly on the U, and with the same U two codes differed by a quarter in one of our tests. Real carriers in such a crystal may hop as small polarons, which are left out.", "The remaining notes are on the crystal's structure and ground state.", "In our tests on five chlorides and bromides, the gap in r²SCAN with a U was up to 1.5 eV too narrow.", "r²SCAN+U+rVV10 can choose the wrong magnetic order, or give one to a crystal that really has none."], "caution": "The crystal's structure or ground state is in some doubt; see the notes after the results.", "values": {"electron_mass_mₑ": 2.4, "electron_masses_by_direction_mₑ": {"along c": 0.82, "along a": 35, "along b": "over 50"}, "electron_density_of_states_mass_mₑ": 4.9, "effective_density_of_conduction_states_at_300_K_per_cm3": 2.7e+20, "distance_to_the_next_conduction_band_of_its_spin_eV": 0.39, "hole_mass_mₑ": 2.6, "hole_masses_by_direction_mₑ": {"along c": 0.89, "along a": "over 50", "along b": "over 50"}, "hole_density_of_states_mass_mₑ": 6.7, "effective_density_of_valence_states_at_300_K_per_cm3": 4.4e+20, "distance_to_the_next_valence_band_of_its_spin_eV": 0.05}, "structure": {"cell": {"a": 7.898, "b": 11.019, "c": 3.798}, "sites": [["Na", "4e", 0.25, 0.25, 0], ["Mn", "2c", 0.5, 0, 0.5], ["Cl", "4g", 0.2795, 0, 0], ["Cl", "4j", 0, 0.2695, 0.5]], "relaxed_in": "r²SCAN+U+rVV10 (U = 1.7 eV on Mn)", "starting_structure": "a calculated one from the Alexandria database"}, "ground_state": {"method": "r²SCAN+U+rVV10", "program": "dft", "energy_above_hull_meV_per_atom": 2, "magnetic_order": "antiferromagnetic", "kind_of_order_is_decided_in_this_method": false}, "notes_on_the_results": {"notes": ["Electrons: 0.82 mₑ along c, 34.7 along a and 1900 along b, with a harmonic mean of 2.41. Their density-of-states mass, with all bands and valleys, is 4.88 mₑ. At the edge's own wavevector, the next band of its spin lies 0.46 eV higher. Among the states within 0.1 eV of the edge, that vertical distance falls to about 0.39 eV.", "Holes: 0.89 mₑ along c, 88 along a and over 2000 along b, with a harmonic mean of 2.64. Their density-of-states mass, with all bands and valleys, is 6.72 mₑ. At the edge's own wavevector, the next band of its spin lies 0.21 eV lower. Among the states within 0.1 eV of the edge, that vertical distance falls to about 0.05 eV.", "The magnetic cell is twice as large as the crystal's primitive cell. That folds the bands, so the next band can be the same one, brought from another wavevector.", "The remaining notes are on the crystal's structure and ground state.", "The magnetic order is undecided, since the lowest states are too close to rank with confidence."]}, "run_times": {"this_property": ["r²SCAN+U+rVV10 single point with band energies, 6 runs (14 atoms, 120 k-points, spin-polarised): from 15 s (bands at 1 k-point) to 41 s (bands at 320 k-points) on 16 vCPUs (Intel Xeon), summing to 2.7 min.", "BoltzTraP2, band interpolation and Boltzmann transport (14 atoms, 10 bands, 461 irreducible k-points): 6 s on 4 vCPUs (AMD EPYC).", "Together these used 43 vCPU-minutes."]}}